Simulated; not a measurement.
{"material": "amorphous SiO₂/largely crystalline HfO₂ with an oxide layer of Ge, at 3.6×10¹⁴ cations/cm²", "family": "thinner and thicker dipole layers between amorphous silica and largely crystalline hafnia", "design": {"dopant": "Ge", "codopant": null, "share": 50, "cations": 4}, "added_cations_1e14_per_cm2": {"Ge": 3.63}, "method": "Learned potentials made this structure. NEP89 quenched the two films, and PET-MAD relaxed them, and then, with every mass set to 25 u, melted the middle of the stack at 5000 K, held it at 3200 K for 4.5 ps, cooled it to 1400 K in 9 ps and then to 100 K, and relaxed it. r²SCAN at 500 eV (PAW, Γ point, dipole correction) then relaxed it for up to 12 steps, towards 0.12 eV/Å. Atoms tagged 0 stayed where the potentials put them, and those tagged 2 moved as one body. The undoped stacks' and crystalline oxides' values were calculated beforehand in the DFT code, with the same PAW files. A threshold shift is the vacuum step of a blank, which is the same stack with a layer of HfO₂, less this stack's. The blank's layer has as many cations as this one. What HSE06 adds to the blank is taken from a blank with eight. No cell was tested for whether bonds still join the silica to the hafnia.", "check_against_measurements": "At this dose the method failed its check. With La, Al and Y, mean shifts from the blank were 0.165 V off, where predicting no shift gives 0.166, though the three came out in the measured order. From the stack with no layer, which wasn't the check's zero, they were 0.05 V off. The measured values were interpolated or scaled from other doses, and the other elements and quantities are unchecked at this one. No measured shift was compared for Ge.", "limits": "There is no silicon channel, gate metal or fixed charge, and the layer was put at the interface by hand. The potentials have no explicit long-range electrostatics. PET-MAD's energies favour large dipoles more than r²SCAN's do, so it probably exaggerates differences between layers. The slab's free faces can set its gap. The melt's height is fixed by an assumed volume for each oxide, which the added thickness mostly repeats.", "note": "This is one small glass. Its step scatters from glass to glass by 0.6 to 1.2 V, depending on the layer, so only the mean of many is a prediction. A state's shares are as the DFT code divides it among the atoms, and another division would give other shares.", "zero_of_the_shifts": "The blank only adds HfO₂ to HfO₂, which should shift nothing, yet its vacuum step lies 0.21 ± 0.05 V from that of the stack with no layer, for an unknown cause. So the zero of these shifts is unsure by about that much, and those from the blank were mostly more negative than the measured ones.", "threshold_shift_of_all_cells_V": {"mean": 0.013, "standard_error": 0.075, "cells": 125, "mean_from_the_stack_with_no_layer": 0.232}, "r2SCAN": {"vacuum_step_hafnia_less_silica_eV": -1.395, "slab_gap_eV": 4.077, "highest_filled_state_shares": {"O": 0.95, "Si": 0.0, "Hf": 0.05, "Ge": 0.0}, "lowest_empty_state_shares": {"O": 0.58, "Si": 0.04, "Hf": 0.13, "Ge": 0.26}, "threshold_shift_V": -0.002, "largest_force_left_eV_per_angstrom": 0.044, "dopants": {"Ge": {"effective_coordination_number": 4.05, "oxygen_bond_angstrom": 1.777, "share_of_its_oxygens_on_Si": 0.27, "share_of_its_oxygens_on_Hf": 0.8}}, "Si_O_Si_bridges": 42, "oxygens_on_one_Si": 12, "O_O_bonds": 0}, "structure_from_the_learned_potentials": {"cell_angstrom": [10.5, 10.5, 28.0], "elements": "O Si Si Si O O O Si O O O Si Si O Si O Si Si Si O Si O O Si O O O Si Si O O O O O Si O O Si O O Si O O O O Si O O Si O O O O Si O Si O O O Si Si O O Si O O O O O O O O O O O O O O O Hf O O O Hf O O O Hf O O Hf O Hf O O O O Hf O O O Hf O O Hf O O Hf Hf Hf O O O Hf O Hf O O O O O Hf Hf Hf Hf O O O Hf Hf O O Hf O O O Hf Hf Hf O Hf O O O O O Ge O Ge O O O O Ge Ge O", "tags": "001111000001101110010001101001100011101001111100110101001111100011011110122121111112121212212111211222211221211221212212121221111222122211212221111111111111", "positions_angstrom": [[3.377, 3.662, 6.037], [4.443, 4.417, 7.02], [7.341, 6.77, 9.154], [4.17, 1.982, 11.902], [9.402, 6.895, 11.727], [3.148, 4.847, 12.87], [4.053, 10.207, 8.485], [3.452, 9.07, 7.482], [10.32, 10.194, 5.85], [0.429, 7.787, 7.133], [9.6, 4.135, 7.348], [3.734, 8.898, 12.523], [4.733, 10.306, 9.984], [0.727, 4.237, 5.393], [6.294, 5.191, 13.877], [6.426, 3.591, 13.844], [3.956, 6.046, 12.122], [1.226, 7.245, 8.482], [0.24, 4.218, 8.467], [5.379, 5.975, 12.791], [5.361, 7.169, 6.965], [0.87, 9.965, 8.305], [9.397, 2.346, 5.359], [9.727, 8.074, 10.671], [0.945, 1.076, 10.099], [4.699, 8.564, 6.578], [7.9, 2.228, 10.423], [9.644, 3.925, 5.761], [10.428, 0.563, 8.98], [3.137, 7.403, 12.331], [9.002, 0.048, 9.59], [4.219, 6.012, 6.898], [7.773, 5.666, 7.992], [6.551, 6.678, 5.973], [2.08, 3.88, 12.18], [4.671, 3.329, 11.133], [10.114, 3.648, 9.827], [0.819, 9.331, 6.805], [5.613, 0.152, 15.658], [2.749, 7.837, 8.32], [1.814, 3.294, 6.239], [8.497, 7.913, 9.536], [2.532, 2.279, 12.44], [2.506, 9.939, 12.546], [7.675, 5.956, 13.419], [0.318, 4.595, 14.45], [6.019, 4.172, 6.628], [0.948, 5.666, 8.578], [7.711, 0.618, 10.421], [3.892, 1.014, 10.649], [9.992, 1.498, 7.727], [7.676, 0.029, 11.954], [1.41, 1.772, 5.829], [3.805, 4.248, 10.085], [2.364, 9.515, 6.354], [7.235, 5.285, 6.483], [4.531, 8.826, 13.943], [2.234, 3.993, 10.561], [0.611, 7.851, 9.879], [9.193, 3.035, 11.023], [8.193, 5.822, 11.886], [4.112, 3.984, 8.545], [5.928, 7.349, 8.493], [10.37, 1.303, 6.145], [7.171, 6.044, 10.608], [9.975, 2.002, 11.994], [1.483, 3.366, 7.837], [6.302, 0.187, 9.757], [4.634, 9.149, 11.144], [8.658, 4.295, 11.833], [4.083, 5.778, 10.515], [8.346, 4.826, 5.366], [0.061, 0.421, 13.896], [3.362, 5.367, 20.823], [10.361, 0.116, 20.82], [8.497, 9.166, 18.445], [6.861, 7.894, 20.633], [1.636, 9.204, 18.627], [6.865, 2.368, 16.467], [3.418, 8.054, 18.48], [9.816, 4.29, 17.67], [1.746, 3.747, 18.427], [3.183, 9.152, 16.559], [10.362, 3.893, 22.209], [5.6, 7.995, 16.71], [8.61, 2.599, 22.58], [5.254, 6.763, 18.963], [1.612, 1.23, 21.103], [5.708, 5.553, 15.317], [5.111, 7.852, 22.588], [3.362, 3.891, 22.206], [4.953, 9.351, 18.897], [5.114, 1.228, 21.103], [10.228, 6.092, 14.451], [1.625, 6.722, 19.031], [8.551, 1.867, 18.88], [3.36, 2.64, 20.619], [6.342, 1.751, 14.665], [5.146, 1.574, 18.981], [1.616, 5.039, 22.64], [3.362, 0.113, 20.817], [8.612, 6.485, 21.12], [1.611, 2.599, 22.573], [8.004, 6.695, 16.438], [1.547, 5.411, 17.388], [8.612, 10.296, 22.637], [10.363, 5.369, 20.827], [6.614, 8.436, 18.583], [10.361, 9.148, 22.215], [1.069, 0.667, 11.98], [0.074, 9.079, 16.484], [5.112, 2.598, 22.575], [10.354, 2.644, 20.622], [9.477, 7.606, 15.423], [5.112, 5.038, 22.638], [10.268, 8.201, 18.517], [10.353, 7.896, 20.634], [8.609, 7.853, 22.595], [9.724, 3.394, 14.785], [6.86, 2.642, 20.62], [3.339, 6.346, 17.167], [8.611, 1.232, 21.105], [6.699, 2.715, 18.349], [5.114, 6.48, 21.116], [6.863, 3.891, 22.208], [7.092, 4.73, 17.99], [1.47, 1.258, 18.886], [4.673, 3.856, 17.794], [1.606, 10.459, 17.067], [3.362, 9.147, 22.212], [6.864, 5.367, 20.825], [1.613, 10.294, 22.634], [10.392, 2.544, 18.47], [5.111, 10.294, 22.634], [1.609, 7.852, 22.587], [8.614, 5.04, 22.641], [5.292, 5.663, 17.174], [3.376, 2.426, 18.379], [6.862, 9.146, 22.214], [10.418, 6.662, 17.135], [1.612, 6.482, 21.117], [6.863, 0.114, 20.82], [3.36, 7.892, 20.631], [10.498, 1.431, 16.594], [1.482, 4.564, 15.557], [8.252, 1.017, 14.384], [9.8, 1.68, 14.986], [2.961, 1.388, 16.78], [8.934, 10.142, 13.117], [8.703, 6.669, 19.041], [10.076, 9.412, 11.72], [5.01, 1.422, 13.106], [0.715, 4.209, 12.909], [8.634, 5.583, 17.663], [4.752, 9.178, 15.656], [8.612, 8.799, 14.12]]}, "structure_after_r2SCAN": {"cell_angstrom": [10.5, 10.5, 28.0], "elements": "O Si Si Si O O O Si O O O Si Si O Si O Si Si Si O Si O O Si O O O Si Si O O O O O Si O O Si O O Si O O O O Si O O Si O O O O Si O Si O O O Si Si O O Si O O O O O O O O O O O O O O O Hf O O O Hf O O O Hf O O Hf O Hf O O O O Hf O O O Hf O O Hf O O Hf Hf Hf O O O Hf O Hf O O O O O Hf Hf Hf Hf O O O Hf Hf O O Hf O O O Hf Hf Hf O Hf O O O O O Ge O Ge O O O O Ge Ge O", "tags": "001111000001101110010001101001100011101001111100110101001111100011011110122121111112121212212111211222211221211221212212121221111222122211212221111111111111", "positions_angstrom": [[3.377, 3.662, 6.037], [4.443, 4.417, 7.02], [7.334, 6.781, 9.131], [4.053, 2.065, 11.834], [9.34, 6.89, 11.685], [2.948, 5.014, 12.771], [4.053, 10.207, 8.485], [3.452, 9.07, 7.482], [10.32, 10.194, 5.85], [0.429, 7.787, 7.133], [9.6, 4.135, 7.348], [3.655, 9.012, 12.44], [4.721, 10.399, 9.946], [0.727, 4.237, 5.393], [6.087, 5.276, 13.756], [6.197, 3.674, 13.707], [3.791, 6.181, 12.009], [1.226, 7.245, 8.482], [0.24, 4.218, 8.467], [5.22, 6.104, 12.665], [5.361, 7.169, 6.965], [0.87, 9.965, 8.305], [9.397, 2.346, 5.359], [9.69, 8.079, 10.647], [0.919, 1.114, 10.097], [4.699, 8.564, 6.578], [7.841, 2.294, 10.258], [9.644, 3.925, 5.761], [10.428, 0.563, 8.98], [2.999, 7.554, 12.188], [8.981, 0.065, 9.541], [4.219, 6.012, 6.898], [7.773, 5.666, 7.992], [6.551, 6.678, 5.973], [1.96, 3.962, 12.088], [4.57, 3.449, 11.155], [10.082, 3.7, 9.829], [0.819, 9.331, 6.805], [5.366, 0.291, 15.6], [2.749, 7.837, 8.32], [1.814, 3.294, 6.239], [8.48, 7.927, 9.497], [2.426, 2.368, 12.373], [2.445, 10.069, 12.496], [7.514, 6.001, 13.358], [0.126, 4.657, 14.302], [6.019, 4.172, 6.628], [0.948, 5.666, 8.578], [7.669, 0.684, 10.288], [3.871, 1.136, 10.542], [9.992, 1.498, 7.727], [7.571, 0.111, 11.812], [1.41, 1.772, 5.829], [3.726, 4.314, 10.046], [2.364, 9.515, 6.354], [7.235, 5.285, 6.483], [4.429, 8.883, 13.858], [2.154, 4.03, 10.476], [0.586, 7.845, 9.875], [9.09, 3.083, 10.955], [8.102, 5.85, 11.852], [4.112, 3.984, 8.545], [5.928, 7.349, 8.493], [10.37, 1.303, 6.145], [7.099, 6.08, 10.576], [9.819, 2.011, 11.923], [1.483, 3.366, 7.837], [6.271, 0.251, 9.625], [4.612, 9.274, 11.122], [8.533, 4.313, 11.795], [3.931, 5.869, 10.415], [8.346, 4.826, 5.366], [-0.119, 0.499, 13.84], [3.016, 5.519, 20.632], [10.015, 0.268, 20.629], [8.176, 9.303, 18.265], [6.515, 8.046, 20.442], [1.308, 9.338, 18.441], [6.674, 2.513, 16.329], [3.078, 8.19, 18.304], [9.475, 4.413, 17.493], [1.403, 3.88, 18.276], [2.898, 9.28, 16.376], [10.016, 4.045, 22.018], [5.336, 8.093, 16.557], [8.264, 2.751, 22.389], [4.905, 6.9, 18.786], [1.266, 1.382, 20.912], [5.432, 5.619, 15.17], [4.765, 8.004, 22.398], [3.016, 4.044, 22.015], [4.611, 9.493, 18.695], [4.767, 1.381, 20.912], [10.078, 6.165, 14.271], [1.292, 6.855, 18.854], [8.215, 2.007, 18.724], [3.014, 2.793, 20.429], [6.147, 1.844, 14.562], [4.806, 1.722, 18.789], [1.27, 5.192, 22.449], [3.016, 0.266, 20.626], [8.266, 6.637, 20.929], [1.265, 2.751, 22.383], [7.738, 6.766, 16.184], [1.228, 5.535, 17.228], [8.266, 10.448, 22.446], [10.016, 5.521, 20.636], [6.284, 8.587, 18.416], [10.015, 9.301, 22.025], [0.966, 0.74, 11.98], [-0.232, 9.178, 16.292], [4.766, 2.75, 22.384], [10.008, 2.796, 20.431], [9.236, 7.652, 15.216], [4.766, 5.19, 22.448], [9.935, 8.332, 18.319], [10.007, 8.048, 20.443], [8.263, 8.005, 22.404], [9.485, 3.499, 14.619], [6.514, 2.794, 20.43], [3.0, 6.497, 16.98], [8.265, 1.384, 20.915], [6.369, 2.861, 18.192], [4.768, 6.633, 20.926], [6.517, 4.043, 22.017], [6.738, 4.88, 17.839], [1.147, 1.391, 18.704], [4.323, 3.974, 17.575], [1.288, 10.577, 16.877], [3.016, 9.3, 22.021], [6.518, 5.52, 20.634], [1.267, 10.446, 22.443], [10.061, 2.678, 18.294], [4.765, 10.446, 22.444], [1.263, 8.005, 22.396], [8.268, 5.192, 22.45], [4.931, 5.787, 17.001], [3.031, 2.552, 18.18], [6.516, 9.299, 22.024], [10.125, 6.78, 16.958], [1.266, 6.634, 20.926], [6.517, 0.266, 20.629], [3.014, 8.044, 20.441], [10.185, 1.545, 16.459], [1.257, 4.6, 15.437], [8.036, 1.098, 14.231], [9.549, 1.791, 14.837], [2.626, 1.516, 16.579], [8.791, 10.22, 12.988], [8.358, 6.804, 18.835], [9.995, 9.436, 11.677], [4.842, 1.434, 13.034], [0.568, 4.22, 12.787], [8.282, 5.697, 17.47], [4.504, 9.317, 15.551], [8.384, 8.865, 13.931]]}, "run_times": ["melt and quench of 2 cells with the learned potential PET-MAD, 64 runs (156 atoms): 2,518 to 5,607 s each on 4 vCPUs (AMD EPYC, Intel Xeon).", "r²SCAN relaxation, 128 runs (156 atoms): 89 to 1,239 s each on 16 vCPUs (AMD EPYC, Intel Xeon).", "HSE06 single point, 3 runs (156 atoms): 444 to 1,556 s each on 16 vCPUs (AMD EPYC, Intel Xeon)."]}